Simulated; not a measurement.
{"formula": "TaCoNi2", "space_group": "Pmmn", "property": "plasma frequency and Fermi velocity", "method": {"name": "r²SCAN", "program": "The DFT code and BoltzTraP2 26.3.1", "known_error": "In our tests on 28 metals, its plasma frequencies missed the measured ones by 13% in the median and were mostly too high, most of all in the magnets Fe and FeSn, at 1.7 and 2.6 times the measured."}, "notes": ["BoltzTraP2 interpolated the bands from 1215 irreducible k-points. The sums over the Fermi surface are at 300 K, without spin–orbit coupling. The plasma frequency is Drude's, unscreened. All electrons are taken to have one mean free path λ, which isn't calculated. Correlations that make electrons heavier are left out.", "These are the figures of the magnetic order that is given, and can change much with that order.", "The remaining notes are on the crystal's structure and ground state.", "r²SCAN puts the magnetic metals Cr, Fe and Co too low in energy beside many of their compounds, so one that has been made can seem unstable, most of all where that element is among its competing phases.", "r²SCAN can give a metal moments that are too large, or that the real one lacks, and can choose the wrong order."], "values": {"plasma_frequency_eV": 2.59, "rms_fermi_velocity_1e5_m_per_s": 2.89, "resistivity_times_mean_free_path_1e-16_ohm_m2": 22.6, "lowest_plasma_frequency_eV": 2.53, "highest_plasma_frequency_eV": 2.66, "resistivity_times_mean_free_path_along_best_axis_1e-16_ohm_m2": 22.3, "resistivity_times_mean_free_path_along_worst_axis_1e-16_ohm_m2": 23.1}, "structure": {"origin_choice": 2, "cell": {"a": 4.171, "b": 5.089, "c": 4.547}, "sites": [["Ta", "2a", 0.25, 0.25, 0.1495], ["Co", "2b", 0.25, 0.75, 0.1881], ["Ni", "4e", 0.25, 0.003, 0.6569]], "relaxed_in": "r²SCAN", "starting_structure": "a calculated one from the Alexandria database"}, "ground_state": {"method": "r²SCAN", "program": "dft", "energy_above_hull_meV_per_atom": 4, "magnetic_order": "antiferromagnetic"}, "notes_on_the_results": {"notes": ["The plasma frequency is 2.66 eV along b, 2.59 along c and 2.53 along a, with a root mean square of 2.59. On their own k-mesh, these sums have 0.37 states per eV and atom at the Fermi level.", "The resistivity times λ is 22.3 × 10⁻¹⁶ Ω m² along c, 22.6 along b and 23.1 along a, with a harmonic mean of 22.6."]}, "run_times": {"this_property": ["r²SCAN single point with band energies, 11 runs (16 atoms, 448 k-points, spin-polarised): from 20 s (bands at 80 k-points) to 76 s (bands at 320 k-points) on 16 vCPUs, summing to 9.0 min.", "BoltzTraP2, band interpolation and Boltzmann transport, 4 runs (16 atoms, 18 bands): from 7 s (476 irreducible k-points) to 22 s (1,215 irreducible k-points) on 4 vCPUs (AMD EPYC), summing to 46 s.", "Together these used 2.5 vCPU-hours."]}}